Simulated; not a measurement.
{"formula": "Sc5Ga3", "space_group": "P6_3/mcm", "property": "surface energy and work function", "of": {"face": "(1 0 -1 0)", "terminations": ["ScGa, with Sc at 1.71 Å beneath it as cut", "Sc, with Sc at 0.62 Å and Ga at 1.06 Å beneath it as cut"]}, "method": {"name": "r²SCAN on a slab", "program": "dft", "known_error": "In our r²SCAN tests, work functions were 0.2 eV too low on average and up to 0.7 (37 faces of 16 crystals), and five elements' mean surface energies within 21% of measurement; compounds' are untested."}, "notes": ["The surface stress is rough: in our test on one face of a metal, it went from 0.8 to 1.9 N/m with the mesh and the thickness.", "The cut breaks 25.0 Sc–Sc (3.43 to 3.57 Å) and 16.7 Sc–Ga (2.80 to 2.89 Å) bonds per nm², for the two new faces together.", "The slab's two sides differ, so its energy and stress are their means, and any pair of numbers is in the order of the terminations.", "The slab is bare and stoichiometric. A learned potential (PET-OMat) chose its cut and starting positions, from which r²SCAN relaxed it, with its middle held. A reconstruction may have been missed, and no other thickness was tried.", "The remaining notes are on the crystal's structure and ground state.", "A real form can lie above another if it is made at high pressure or temperature. DFT can also misrank two forms, as r²SCAN puts rutile above anatase, and hcp Co above bcc."], "caution": "The crystal's structure or ground state is in some doubt; see the notes after the results.", "structure": {"cell": {"a": 8.079, "c": 5.944}, "sites": [["Sc", "4d", "1/3", "2/3", 0], ["Sc", "6g", 0.2449, 0, 0.25], ["Ga", "6g", 0.6028, 0, 0.25]], "relaxed_in": "r²SCAN", "starting_structure": "a calculated one from the Materials Project", "slab": {"atoms": 32, "thickness_A": 14.0, "surface_cell": {"a": 5.94, "b": 8.08, "gamma": 90.0}}}, "values": {"mean_surface_energy_J_per_m2": 1.4, "work_function_eV": [3.64, 3.24], "mean_tensile_surface_stress_averaged_over_directions_N_per_m": 0.5, "outer_atoms_move_out_from_slab_middle_A": [{"Ga": -0.01, "Sc": -0.03}, {"Sc": -0.23}]}, "ground_state": {"method": "r²SCAN", "program": "dft", "energy_above_hull_meV_per_atom": 19, "magnetic_order": "none"}, "notes_on_the_results": {"notes": ["The remaining notes are on the crystal's structure and ground state.", "Another structure of this formula, one from the Materials Project in space group C2/m, lies 10 meV per atom below the crystal."]}, "run_times": {"this_property": ["The learned potential PET-OMat, first guess at the structure, which DFT may not use (16 atoms): 11 s on 4 vCPUs (AMD EPYC).", "The learned potential PET-OMat, screening and relaxations of candidate slabs, 3 runs (at most 112 atoms): from 63 s (1 face) to 5.2 min (12 faces) on 16 vCPUs (AMD EPYC), summing to 8.4 min.", "r²SCAN relaxation in a fixed cell, 4 runs (cell with vacuum): from 36 s (32 atoms, 25 k-points, 5 steps) to 1.9 min (80 atoms, 12 k-points, 6 steps) on 16 vCPUs (AMD EPYC), summing to 4.5 min.", "r²SCAN single point, 8 runs: from 11 s (16 atoms, 539 k-points) to 2.1 min (80 atoms, 24 k-points, cell with vacuum) on 16 vCPUs (AMD EPYC), summing to 8.1 min.", "Together these used 5.6 vCPU-hours.", "These runs were for 4 cuts of its faces together."]}}